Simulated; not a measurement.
{"material": "amorphous Ta₈₀Y₁₄Zr₆ oxide", "nominal_atomic_percent": {"O": 69.97, "Ta": 24.02, "Y": 4.2, "Zr": 1.8}, "how_its_cells_were_made": "The learned potential PET-MAD-S 1.6 cooled 6 melts of about 100 atoms (starting temperature 4200 to 4400 K) at 92 to 98 K/ps, with its pressure corrected to DFT's, to 45% of their starting temperature, and then to 300 K in a few ps. VASP, in r²SCAN+rVV10 without spin, then relaxed each glass's atoms and volume at 0 K. Springs kept the hot anions from pairing. So fast a quench leaves more disorder than a real glass has, and the composition may really crystallise or unmix.", "cell": "Number 4 of 6. One cell's values scatter about the glass's.", "atoms_in_the_cell": {"O": 72, "Ta": 25, "Y": 5, "Zr": 1}, "structure": {"method": "A learned potential's quench, last relaxed in r²SCAN+rVV10 by our DFT code.", "cubic_cell_side_angstrom": 11.381, "positions_angstrom": {"O": [[2.34, 3.82, 2.42], [0.91, 1.69, 1.12], [10.06, 10.61, 4.42], [4.73, 6.18, 9.21], [10.87, 1.39, 9.2], [10.49, 8.18, 6.33], [9.76, 6.46, 1.27], [9.23, 7.52, 9.57], [8.48, 0.65, 5.73], [8.4, 9.86, 2.52], [11.15, 4.58, 2.57], [2.27, 9.49, 0.81], [10.58, 8.19, 3.25], [3.63, 10.57, 5.45], [3.15, 5.43, 4.12], [1.06, 0.35, 4.8], [8.72, 3.67, 8.49], [9.09, 2.4, 0.07], [10.74, 5.65, 8.13], [0.43, 9.0, 8.96], [4.85, 1.45, 4.41], [4.18, 9.12, 7.85], [7.32, 1.54, 2.58], [7.08, 3.63, 6.13], [0.47, 6.71, 10.6], [9.84, 2.62, 6.44], [10.54, 9.07, 0.58], [5.44, 4.12, 4.38], [4.8, 5.24, 1.71], [4.65, 0.27, 8.82], [0.79, 1.86, 6.75], [2.02, 6.32, 8.34], [6.67, 10.73, 3.97], [3.45, 1.39, 6.61], [2.76, 2.8, 4.73], [5.54, 3.88, 10.76], [5.71, 7.45, 4.11], [11.18, 4.0, 10.34], [5.35, 9.46, 2.17], [0.26, 2.73, 4.27], [8.5, 5.18, 10.5], [1.4, 4.53, 6.01], [3.64, 0.39, 0.2], [7.46, 7.47, 2.1], [1.79, 3.6, 8.61], [6.32, 6.58, 11.3], [1.91, 10.91, 7.89], [3.27, 8.1, 3.11], [3.03, 0.35, 2.75], [10.54, 11.04, 7.03], [6.22, 1.46, 6.84], [4.12, 3.76, 6.94], [8.11, 9.65, 7.37], [3.55, 7.0, 0.4], [9.59, 1.78, 3.95], [9.73, 0.31, 2.0], [8.23, 1.22, 8.68], [2.59, 7.59, 5.97], [7.86, 6.16, 7.31], [4.92, 6.51, 6.23], [7.68, 4.49, 1.73], [4.67, 9.33, 11.01], [9.86, 10.28, 9.73], [8.88, 5.85, 4.17], [0.46, 6.09, 4.34], [1.07, 11.17, 10.54], [0.71, 10.63, 2.29], [6.86, 10.23, 9.86], [4.93, 2.55, 1.89], [6.24, 0.61, 0.32], [2.76, 4.85, 10.79], [8.06, 8.6, 4.89]], "Ta": [[8.27, 10.71, 8.87], [4.76, 5.53, 10.99], [8.34, 0.32, 3.5], [8.97, 5.74, 8.69], [0.26, 10.99, 8.86], [6.85, 8.81, 3.26], [5.2, 2.72, 5.82], [7.93, 6.03, 0.81], [2.85, 0.75, 4.59], [9.37, 9.51, 5.91], [10.43, 9.85, 2.3], [2.21, 3.06, 6.89], [1.85, 0.13, 0.95], [10.74, 1.19, 5.48], [3.67, 10.85, 7.37], [1.26, 4.25, 3.95], [9.86, 2.81, 9.82], [4.21, 3.97, 2.83], [8.06, 2.19, 6.94], [10.3, 6.28, 3.12], [3.76, 8.57, 1.25], [5.11, 11.04, 10.56], [10.8, 8.19, 10.32], [3.79, 7.09, 4.6], [1.35, 5.13, 9.73]], "Y": [[10.5, 2.46, 2.04], [6.84, 2.74, 0.66], [0.62, 6.61, 6.53], [5.3, 0.42, 2.46], [6.95, 5.8, 5.34]], "Zr": [[3.86, 7.14, 7.77]]}}, "density": {"method": "The volume that VASP's r²SCAN+rVV10 gave after the learned potential's quench.", "known_error": "It was 4% from the measured density (root mean square) in 45 oxide glasses and dense films.", "g_per_cm3": 7.0}, "thermal_conductivity": {"method": "Calculated by the harmonic theory of Allen and Feldman, in r²SCAN+rVV10 without spin, by our plane-wave PAW DFT code. That relaxed the cell's atoms again at its volume, to 0.003 eV/Å, and found its force constants by perturbation theory, at 500 eV and Γ. They were interpolated to 4×4×4 wavevectors, with the long-ranged forces of the Born charges. A mode's diffusivity sums its couplings to the others by the heat flux, and we gave that sum's delta function a Gaussian's standard deviation of 1 meV, which is four spacings of the lower half of the modes. The modes have Bose–Einstein statistics, and the structure is frozen at every temperature. Anharmonicity, the long free paths of sound waves, any electrons' heat and a film's interfaces are left out.", "known_error": "It usually reads low, and it failed its check on films. For about 55 bulk oxide glasses at room temperature, it gave a median 0.8 of the measured value, and 0.65 to 1.1 for eight in ten. About a quarter of those were measured as diffusivities, which we multiplied by our own heat capacities. For 19 oxide and nitride films the median was 0.8 too, but that range was 0.5 to 1.6, and it predicted the changes between one laboratory's films no better than assuming none. In–Zn and In–Ga–Zn oxides read 0.45 to 0.75, and no oxide of Hf or Zr could be checked. Other temperatures are nearly unchecked, and the cold values can be much lower still, as Si₃N₄'s was at 100 K.", "at_300_k_w_per_m_k": 0.652, "along_x_y_and_z_at_300_k_w_per_m_k": [0.732, 0.621, 0.601], "by_temperature_w_per_m_k": {"100 K": 0.353, "150 K": 0.465, "200 K": 0.546, "250 K": 0.606, "300 K": 0.652, "400 K": 0.711, "500 K": 0.747, "600 K": 0.769}}, "dielectric_response": {"method": "Perturbation theory in r²SCAN+rVV10 by our DFT code, on a shifted 2×2×2 mesh, with the ions' part from the harmonic modes at Γ. One soft mode can dominate that part in a cell.", "known_error": "These weren't themselves checked against measurements. In 356 oxide cells both constants were a median 2% above those of a method in VASP, whose static constant erred by about 25% against measured oxides. That one was 1.6 to 1.8 times too high for five of nine films with much La or Zr, and only 0.4 to 0.6 of the four highest measured constants, those of Nb₂O₅, SrTa₂O₆, LaLuO₃ and a bismuth borate.", "electronic_dielectric_constant": 4.04, "static_dielectric_constant": 17.8, "mean_born_charges_e": {"O": -2.39, "Ta": 5.81, "Y": 4.25, "Zr": 5.25}}, "run_times": ["r²SCAN+rVV10 relaxation, perturbation theory with a field and Allen–Feldman sums in our DFT code (103 atoms): 614 s on 16 vCPUs (AMD EPYC)."]}